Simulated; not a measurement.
{"formula": "CaGa2Te4", "space_group": "Cccm", "property": "Bader charges", "method": {"name": "r²SCAN+rVV10, with Bader's analysis of the density", "program": "our DFT code", "known_error": "In our tests on over 100 crystals, our DFT code's and VASP's mean charges of an element differed by 0.01 e in the median, and by about 0.3 e at most, in perchlorates, where our DFT code's match a calculation with all the electrons."}, "notes": ["A Bader charge is not an oxidation state: in a salt it's usually smaller, and in an alloy it also counts how the atoms share the space.", "Our own script averages the atoms' charges, and gives any maximum of the density on a bond between two like atoms of a non-metal or metalloid to those atoms.", "The values leave out spin–orbit coupling.", "The remaining notes are on the crystal's structure and ground state.", "Without spin–orbit coupling, a narrow gap in r²SCAN+rVV10 of a compound of Sb, Te, Hg or Tl can be too wide as well as too narrow."], "values": {"mean_charges_e": {"Ca": 1.51, "Ga": 0.7, "Te": -0.73}, "mean_basin_volumes_Å3": {"Ca": 15.9, "Ga": 16.4, "Te": 41.6}}, "structure": {"cell": {"a": 6.717, "b": 11.368, "c": 11.401}, "sites": [["Ca", "4a", 0, 0, 0.25], ["Ga", "8l", 0.0018, 0.2611, 0], ["Te", "8k", 0.25, 0.25, 0.1786], ["Te", "8l", 0.2323, 0.9277, 0]], "relaxed_in": "r²SCAN+rVV10", "starting_structure": "a calculated one, made by putting other elements into a structure from the Materials Project or the Crystallography Open Database and relaxing it with the learned potential PET-OMat"}, "ground_state": {"method": "r²SCAN+rVV10", "program": "our DFT code", "energy_above_hull_meV_per_atom": 22, "magnetic_order": "none"}, "run_times": {"this_property": ["Our DFT code, r²SCAN+rVV10 single point with Bader charges (14 atoms, 108 k-points): 19 s on 16 vCPUs (AMD EPYC)."]}}